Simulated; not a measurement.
{"formula": "BaCrO4", "space_group": "Pnma", "property": "the gap in a hybrid made for molecules, with unscreened exchange at long range", "method": {"name": "a long-range corrected hybrid, starting from the crystal as relaxed in r²SCAN", "program": "dft", "settings": {"hybrid": "LC-wPBE"}, "run_in": "LC-ωPBE", "as_run": ["The DFT code calculated the crystal as relaxed in r²SCAN, with no atom moved, in LC-ωPBE, which has no exact exchange at short range and 100% at long range, on PBE."], "in_general": "CAM-B3LYP (Yanai et al., 2004) and LC-ωPBE (Vydrov and Scuseria, 2006) lack a crystal's screening. Spin–orbit coupling and zero-point motion are left out. Allowing for those, in our tests CAM-B3LYP's gaps were 1 to 3 eV too wide in semiconductors and main-group oxides, and LC-ωPBE's 4 to 5, reaching 5 and 7 with partly filled d shells. CAM-B3LYP was within about 1 eV in alkali halides and alkaline-earth fluorides. The DFT code gives the levels and the moments. Our own scripts find the band edges, taking levels between the k-mesh's points from a like hybrid of shorter range."}, "notes": ["The DFT code calculated the crystal as relaxed in r²SCAN, with no atom moved, in LC-ωPBE, which has no exact exchange at short range and 100% at long range, on PBE."], "structure": {"cell": {"a": 9.102, "b": 5.534, "c": 7.337}, "sites": [["Ba", "4c", 0.1836, 0.25, 0.1556], ["Cr", "4c", 0.058, 0.25, 0.6939], ["O", "4c", 0.1822, 0.25, 0.5334], ["O", "4c", 0.3907, 0.25, 0.8856], ["O", "8d", 0.0816, 0.0091, 0.8222]], "relaxed_in": "r²SCAN", "starting_structure": "a calculated one from the Materials Project"}, "values": {"band_gap_by_LC-ωPBE_in_eV": 9.91}, "notes_on_the_results": {"notes": ["Band gap (LC-ωPBE): 9.91 eV, indirect, from the zone-boundary point k = (0.5, 0, 0.5) to Γ. The least direct gap is 9.92 eV, at Γ. r²SCAN's own gap is 3.24 eV, and its least direct gap is 3.26 eV. Here k is in the reciprocal axes of the conventional cell."]}, "run_times": {"this_calculation": ["LC-ωPBE single point (24 atoms, 18 k-points): 58 s on 16 vCPUs (AMD EPYC).", "The DFT code, double-range-separated hybrid single point with band energies (24 atoms, 18 k-points, bands at 6 k-points): 3.2 min on 16 vCPUs (Intel Xeon).", "Together these used 67 vCPU-minutes."]}}